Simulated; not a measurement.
{"formula": "La2PdAu", "space_group": "Amm2", "property": "orbital make-up of the electronic states", "method": {"name": "r²SCAN, with Löwdin's projections of the states", "program": "our DFT code", "known_error": "In our tests on 61 crystals, our DFT code and VASP agreed within 0.05 eV on a centre and 1 point on a share nine times in ten, but another choice of orbitals often changes a share by 10 to 60% of itself, and typically moves a centre by 0.1 eV, or by 0.3 for an early metal's d and 0.7 for a metal's p."}, "notes": ["Our DFT code projects the states on free atoms' orbitals, made orthogonal by Löwdin's method, and our own script averages over energy, so counts and shares are approximate.", "A shell's centre is the mean energy of the middle 80% of its filled states, over all its element's atoms, and its marks are the means around their 10% and 90% points. Its count includes its share of the bonds, so a formally empty shell has one too.", "Energies are from the Fermi level, and states are counted down to −12 eV, or −17 for La 5d. A shell may have gaps between its marks, so its centre is a mean and needn't be a level. Weight in a distant band can pull a mark far out, and the centre too.", "Densities of states are of both spins, and are converged to about 5%, except beside narrow peaks and in dips. Those at the Fermi level are averaged over about 0.1 eV, so beside a steep edge they take in its tail.", "The rest of the states lies in shells that aren't named, such as most elements' outer s, or in no orbital, as between the atoms. Most metals' empty p shells aren't projected on, so their neighbours' counts and shares take in part of that weight.", "The d shell of La is wide enough to take in part of the neighbours' states, so its weight in the filled states and at the Fermi level can be too high.", "The f shell of La is empty in the free atom, so its count is mixed in from other states, and its weight in the filled states and at the Fermi level depends much on the projection.", "These states are calculated without spin–orbit coupling, which would split Au 5d."], "values": {"filled_shells": {"La 5d": {"electrons_per_atom": 2.1, "centre_eV": -2.11, "lower_mark_eV": -5.3, "upper_mark_eV": -0.2}, "La 4f": {"electrons_per_atom": 0.2, "centre_eV": -2.17, "lower_mark_eV": -5.2, "upper_mark_eV": -0.1}, "Pd 4d": {"electrons_per_atom": 9.2, "centre_eV": -3.17, "lower_mark_eV": -3.9, "upper_mark_eV": -2.7}, "Au 5d": {"electrons_per_atom": 9.5, "centre_eV": -5.22, "lower_mark_eV": -5.5, "upper_mark_eV": -4.5}}, "states_at_the_fermi_level_per_eV_per_atom": 0.93, "mean_states_per_eV_per_atom_in_ranges_from_the_fermi_level": {"−1.5 to 0 eV": 0.49, "−0.3 to 0 eV": 0.83, "0 to 0.3 eV": 0.8, "0 to 1.5 eV": 1.21}, "shares_at_the_fermi_level_percent": {"La 5d": 67, "La 4f": 7, "Pd 4d": 3, "Au 5d": 2, "the rest": 22}, "states_at_the_fermi_level_per_eV_per_atom_of_its_element": {"La 5d": 1.24, "La 4f": 0.13, "Pd 4d": 0.11, "Au 5d": 0.064}}, "structure": {"cell": {"a": 4.72, "b": 4.003, "c": 11.325}, "sites": [["La", "2a", 0, 0, 0], ["La", "2b", 0.5, 0, 0.2698], ["Pd", "2a", 0, 0, 0.7226], ["Au", "2b", 0.5, 0, 0.5493]], "relaxed_in": "r²SCAN", "starting_structure": "a calculated one from the Open Quantum Materials Database"}, "ground_state": {"method": "r²SCAN", "program": "our DFT code", "energy_above_hull_meV_per_atom": 8, "magnetic_order": "none"}, "notes_on_the_results": {"notes": ["Within 1.5 eV of the Fermi level the density of states, per eV and atom and averaged over about 0.1 eV, is highest (1.93) at +1.25 eV. Within 1.5 eV of the Fermi level it is lowest (0.11) at the lower end of that range."]}, "run_times": {"this_property": ["Our DFT code, r²SCAN single point with density of states (4 atoms, 800 k-points, 4,046-point k-mesh for the density of states): 29 s on 16 vCPUs (AMD EPYC)."]}}